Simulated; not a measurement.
{"formula": "Sr3PdP4", "space_group": "Immm", "property": "electric field gradients and quadrupole couplings", "method": {"name": "r²SCAN", "program": "dft", "known_error": "In our tests on 74 crystals, 83 quadrupole couplings of various elements lay typically 10% from the measured ones, and within 25% four times in five, though small ones can be far off."}, "notes": ["The gradients are for atoms at rest. Vzz is the tensor's principal value of largest size. A coupling is the size of eQVzz/h, for the isotope's tabulated quadrupole moment Q (Stone, IAEA, INDC(NDS)-0833, 2021). A site's number counts its element's sites in the structure's order."], "caution": "Some of these results are doubtful; see the notes after them.", "values": {"sites": {"Sr1": {"Vzz_1e21_V_per_m2": -3.0, "asymmetry": 0.68, "Vzz_axis": "along a", "isotope": "87Sr", "quadrupole_coupling_size_MHz": 22.1, "highest_NQR_line_MHz": 3.54}, "Sr2": {"Vzz_1e21_V_per_m2": 1.25, "asymmetry": 0.27, "Vzz_axis": "along c", "isotope": "87Sr", "quadrupole_coupling_size_MHz": 9.2, "highest_NQR_line_MHz": 1.52}, "Pd": {"Vzz_1e21_V_per_m2": null}, "P": {"Vzz_1e21_V_per_m2": 9.29, "asymmetry": 0.77}}}, "structure": {"cell": {"a": 4.677, "b": 5.513, "c": 15.255}, "sites": [["Sr", "2a", 0, 0, 0], ["Sr", "4j", 0.5, 0, 0.31], ["Pd", "2c", 0.5, 0.5, 0], ["P", "8l", 0, 0.2967, 0.382]], "relaxed_in": "r²SCAN", "starting_structure": "a calculated one from the Alexandria database"}, "ground_state": {"method": "r²SCAN", "program": "dft", "energy_above_hull_meV_per_atom": 38, "magnetic_order": "none"}, "notes_on_the_results": {"notes": ["In 10²¹ V/m², Vzz comes out as +2.6 (asymmetry 0.98) at Pd. That isn't given as a value, since it's what is left of large parts that cancel, on which our codes have disagreed.", "At P, a coarser mesh of k-points may change the gradient by up to a quarter, or by 0.04 × 10²¹ V/m² where it is small.", "Where the asymmetry is near 1, Vzz's sign and axis say little."]}, "run_times": {"this_property": ["r²SCAN single point with electric field gradients, 2 runs (8 atoms): 4 s (972 k-points) and 16 s (2,160 k-points) on 16 vCPUs (AMD EPYC)."]}}